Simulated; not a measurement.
{"formula": "Mo5Cr", "space_group": "Cmmm", "property": "magnetocrystalline anisotropy and orbital moments", "method": {"name": "r²SCAN with spin–orbit coupling, in the projected form, by second variation, summed by tetrahedra", "program": "dft", "known_error": "On 20 ferromagnetic metals in our tests, given their measured structures and orders, it had the measured easy direction for 16 and the anisotropy constant within a factor of two for 10, but another order can reverse its sign. r²SCAN has no unique form for spins that can tilt. On 60 random magnets with small cells, in the DFT code but with smearing, older PAW data and coarser k-meshes, the spin–orbit part in its multicollinear form, which we trust less, differed from the projected form's by a median of 21%, and had the other sign for 6. In the projected form, second variation came within 10% of self-consistent runs for 56 of the 58 of those that had both."}, "notes": ["The anisotropy is for 0 K, and includes the dipolar energy. We haven't tested the orbital moments against measurements.", "An element's sites are numbered as they come in the structure.", "The remaining notes are on the crystal's structure and ground state.", "r²SCAN puts the magnetic metals Cr, Fe and Co too low in energy beside many of their compounds, so one that has been made can seem unstable, most of all where that element is among its competing phases.", "r²SCAN can give a metal moments that are too large, or that the real one lacks, and can choose the wrong order."], "values": {"anisotropy_constant_MJ_per_m3": 0.075, "anisotropy_energy_meV_per_magnetic_atom": 0.043, "easy_axis": "b", "hard_axis": "a", "direction_is_clear_of_the_k_point_error": true, "orbital_moments_μB": {"spins along b": {"Mo1": -0.005, "Mo2": -0.003, "Mo3": -0.003, "Cr": -0.004}, "spins along c": {"Mo1": -0.002, "Mo2": -0.004, "Mo3": -0.003, "Cr": -0.002}}}, "structure": {"cell": {"a": 3.119, "b": 13.205, "c": 4.402}, "sites": [["Mo", "2a", 0, 0, 0], ["Mo", "4i", 0, 0.3357, 0], ["Mo", "4j", 0, 0.1655, 0.5], ["Cr", "2c", 0.5, 0, 0.5]], "relaxed_in": "r²SCAN", "starting_structure": "a calculated one from the Alexandria database"}, "ground_state": {"method": "r²SCAN", "program": "dft", "energy_above_hull_meV_per_atom": 86, "magnetic_order": "antiferromagnetic"}, "notes_on_the_results": {"notes": ["In the calculated order, spins are parallel out to 6.24 Å, and opposed in all of the Cr–Cr pairs at 6.78 Å and in none at 7.63 Å. The real crystal's pattern can be another.", "Spin–orbit coupling is added to the collinear state by second variation. In r²SCAN the spin moments within atomic spheres are Mo1 ±0.50, Mo2 ±0.23, Mo3 ±0.37, Cr ±1.38 μB. The magnetic atoms are taken to be those of Cr.", "The easiest direction is b. Spins along c cost 0.043 meV per magnetic atom more, and along a, the hardest, 0.055. The barrier between the first two is K = 0.075 MJ/m³, to within about 0.023 from the k-points and how they are summed.", "In meV per magnetic atom, the energy along c less that along b is made of +0.0353 from spin–orbit coupling in second variation with smearing, +0.0073 from removing the smearing and +0.0000 from the dipolar fields between the atoms (without a sample's shape). Half the change in each element's spin–orbit energy is Mo +0.0155, Cr +0.0121. That splits what two elements cause together equally between them, and would add up to the first part if second order were exact.", "Orbital moments are means over a site's atoms, projected on orthogonalised (Löwdin) atomic orbitals, in second variation, and positive where parallel to the atom's spin.", "The dipolar part is summed over the spin density of the run without spin–orbit coupling. It leaves out each atom's field on itself, taking an atom to be all the points that lie nearest to it.", "In its projected form, r²SCAN sees the spin density only along the direction that is being tested, so a tilt of the spins away from that direction has no exchange field.", "The finest k-mesh has 2,352 points. The directions' energies are summed on it by tetrahedra, which have no smearing but converge more slowly with the k-mesh. The density, the spin and orbital moments and the elements' shares have a Gaussian smearing of 0.1 eV. The PAW data and the cutoff, of 528 eV, are the defaults of the DFT code."]}, "run_times": {"this_property": ["r²SCAN single point (12 atoms, 294 k-points, spin-polarised): 18 s on 8 vCPUs (Intel Xeon).", "NumPy and SciPy, dipolar sum over the spin density: 4 s on 8 vCPUs (Intel Xeon).", "r²SCAN single point with force-theorem magnetic anisotropy, continued from the converged state (12 atoms, 294 k-points, 2,352-point k-mesh for the non-self-consistent bands, spin-polarised): 5.5 min on 8 vCPUs (Intel Xeon).", "Together these used 47 vCPU-minutes."]}}